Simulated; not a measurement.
{"formula": "Na2Ge3P3", "space_group": "C2/m", "property": "point defect", "of": {"defect": "Si on P's site", "site": ["P", "4i", 0.373, 0, 0.4373]}, "method": {"name": "HSE06 supercell at one k-point, with the atoms held where r²SCAN left them after a search in PBEsol, and corrected for its size", "program": "VASP 6.6.1, with our DFT code for the band gap and the permittivities, our DFT code for the step to the valence-band top, and pydefect 0.10.1 for the correction", "known_error": "Only two deep acceptors' levels were checked, which were 0.06 and 0.13 eV deeper than measured. Any check of this hybrid's levels against measurement, here or in the notes, used r²SCAN's step from the supercell's highest filled level to the valence-band top. None was repeated with the hybrid's own step, which is used here. That step is calculated in our DFT code, and is taken to be the same in VASP."}, "notes": ["Only the nearest neighbours are listed, so longer bonds may be left out.", "The remaining notes are on the crystal's structure and ground state.", "The gap in r²SCAN is typically 20 to 30% too narrow, by our tests."], "caution": "Some of these results are doubtful; see the notes after them.", "structure": {"cell": {"a": 17.614, "b": 3.615, "c": 11.374, "beta": 93.06}, "sites": [["Na", "4i", 0.1531, 0, 0.0345], ["Na", "4i", 0.1674, 0, 0.3608], ["Ge", "4i", 0.01, 0, 0.207], ["Ge", "4i", 0.0433, 0, 0.5885], ["Ge", "4i", 0.3273, 0, 0.2376], ["P", "4i", 0.2522, 0, 0.804], ["P", "4i", 0.373, 0, 0.4373], ["P", "4i", 0.4356, 0, 0.1288]], "relaxed_in": "r²SCAN", "starting_structure": "a calculated one from the Open Quantum Materials Database"}, "values": {"host_band_gap_eV": 1.73, "stable_charges": [0, -1], "transition_levels": [{"charges": "0/-1", "above_valence_band_eV": null, "below_conduction_band_eV": null}]}, "ground_state": {"method": "r²SCAN", "program": "our DFT code", "energy_above_hull_meV_per_atom": 0, "magnetic_order": "none"}, "notes_on_the_results": {"notes": ["Charges from +1 to −1 were calculated, in a supercell of 48 atoms whose images lie 10.3 Å apart. There, at one mean-value k-point, away from Γ, VASP relaxed ten defect structures with PBEsol, and then, with r²SCAN, the best at each charge that the defect held. A relaxation stops, often at its first step in the second functional, once it is predicted to gain under 4 meV more in the first or 8 meV in the second, and that gain is counted. One that runs out of steps may have up to 50 meV left. The size correction (after Kumagai and Oba) uses a static permittivity of 11.3 to 13.0 by axis. Of three sites it is on the one that is lowest at a charge of −1, by 0.28 and 0.64 eV in PBEsol. Its other charges were started only there, and on another site its levels may differ.", "VASP then ran HSE06 on three of the defect's structures and on the perfect cell, with the atoms held. Those are the states that were stable in r²SCAN or might become so, and the hybrid hasn't tested any other charge. The valence-band top is the perfect cell's highest level, moved by HSE06's own step from its k-point to the true top, and the gap of 1.7 eV is HSE06's by our DFT code. The step from the perfect cell's highest filled level to the valence-band top is 0.50 eV, by two HSE06 runs in our DFT code on r²SCAN's structures: the perfect supercell at its one k-point, and the crystal's own cell on a k-mesh. Having only one k-point shifts that level, usually downwards through the exact exchange, and counting the step from it cancels that error.", "A carrier that is widely spread in r²SCAN isn't shown to be localised in the hybrid. In so small a cell its exchange with itself and the size correction then make its level too deep, so that isn't settled. In our tests such acceptors came out 0.15 to 0.35 eV deeper than measured.", "As the Fermi level rises through the gap, the defect's charge goes from 0 to −1. (0/−1) isn't settled, and came out 0.03 eV above the valence-band top and 1.70 eV below the conduction-band bottom. No positive state was found to be stable in the gap (though the crossing (+1/0) lies only 0.32 eV inside the valence band).", "Counting from the valence-band top, the study from r²SCAN's energies, in the same gap, has (0/−1) not settled.", "At a charge of −1, it has 3 Ge at 2.40 Å, where P had 3 Ge at 2.36 Å. At a charge of 0, with one unpaired electron and 55% of the atoms' spin on two Ge, one Si and two P, it has 3 Ge at 2.39 Å, where P had 3 Ge at 2.36 Å.", "At a charge of 0 the structure wasn't relaxed in the hybrid, and may spread the hole too far in so polar a crystal, so its level may be deeper."]}, "run_times": {"this_property": ["Our DFT code, r²SCAN single point (16 atoms, 48 k-points): 19 s on 4 vCPUs (Intel Xeon).", "Our DFT code, HSE06 single point with band energies (16 atoms, 60 k-points, bands at 6 k-points): 2.5 min on 32 vCPUs (Intel Xeon).", "Our DFT code, r²SCAN single point with band energies (16 atoms, 60 k-points, bands at 4 k-points): 24 s on 4 vCPUs (Intel Xeon).", "Our DFT code, r²SCAN DFPT Γ-point phonons, permittivity and Born charges with their ground state (16 atoms, 60 k-points, further k-points of its own for the field's response): 80 s on 16 vCPUs (AMD EPYC).", "pydefect, finite-size charge corrections, 26 runs: 2 to 3 s each on 4 vCPUs (AMD EPYC), summing to 61 s.", "Our DFT code, HSE06 single point of the perfect supercell for the step to the valence-band top (48 atoms, 1 k-point): 11 s on 16 vCPUs (Intel Xeon).", "Our DFT code, HSE06 single point with band edges for the step to the valence-band top (16 atoms, 63 k-points): 34 s on 16 vCPUs (Intel Xeon).", "Its runs, timed or not, include those on the perfect crystal, and the semilocal search for the defect's structures."]}}